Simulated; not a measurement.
{"material": "amorphous SiO₂/largely crystalline HfO₂ with an oxide layer of Pr", "family": "dipole layers between amorphous silica and largely crystalline hafnia", "design": {"dopant": "Pr", "codopant": null, "share": 50}, "added_cations_1e14_per_cm2": {"Pr": 7.26}, "method": "Learned potentials made this structure. NEP89 quenched the two films, and PET-MAD relaxed them, and then, with every mass set to 25 u, melted the middle of the stack at 5000 K, held it at 3200 K for 4.5 ps, cooled it to 1400 K in 9 ps and then to 100 K, and relaxed it. r²SCAN in our DFT code at 500 eV (PAW, Γ point, dipole correction) then relaxed it for up to 12 steps, towards 0.12 eV/Å. Atoms tagged 0 stayed where the potentials put them, and those tagged 2 moved as one body. The undoped stacks' and crystalline oxides' values were calculated beforehand in our DFT code, with the same PAW files. A threshold shift is the vacuum step of a blank, which is the same stack with a layer of HfO₂, less this stack's. The learned potential is poor for open 4f shells, so it melted La in place of Pr, and only the DFT relaxation tells the two apart. There Pr is trivalent, with its 4f electrons held in the core, so their levels are left out of the gap.", "check_against_measurements": "This method missed its check: for six elements, differences between mean shifts were 0.32 V off, where 0.25 was allowed and predicting no change gives 0.44. That supports a large change's direction, and not its size. The other quantities are unchecked. No measured shift was compared for Pr.", "limits": "There is no silicon channel, gate metal or fixed charge, and the layer was put at the interface by hand. The potentials have no explicit long-range electrostatics. PET-MAD's energies favour large dipoles more than r²SCAN's do, so it probably exaggerates differences between layers. The slab's free faces can set its gap. The melt's height is fixed by an assumed volume for each oxide, which the added thickness mostly repeats.", "note": "This is one small glass. Its step scatters from glass to glass by 0.6 to 1.2 V, depending on the layer, so only the mean of many is a prediction. A state's shares are as our DFT code divides it among the atoms, and another division would give other shares.", "caution": "Some of these results are doubtful; see the notes after them.", "zero_of_the_shifts": "The blank only adds HfO₂ to HfO₂, which should shift nothing, yet its vacuum step lies 0.26 ± 0.05 V from that of the stack with no layer, for an unknown cause. So the zero of these shifts is unsure by about that much, and those from the blank were mostly more negative than the measured ones.", "threshold_shift_of_all_cells_V": {"mean": -0.682, "standard_error": 0.071, "cells": 128, "mean_from_the_stack_with_no_layer": -0.417}, "r2SCAN": {"vacuum_step_hafnia_less_silica_eV": 0.294, "slab_gap_eV": 3.823, "highest_filled_state_shares": {"O": 0.96, "Si": 0.0, "Hf": 0.04, "Pr": 0.0}, "lowest_empty_state_shares": {"O": 0.61, "Si": 0.11, "Hf": 0.03, "Pr": 0.25}, "threshold_shift_V": -2.124, "largest_force_left_eV_per_angstrom": 0.099, "dopants": {"Pr": {"effective_coordination_number": 5.82, "oxygen_bond_angstrom": 2.42, "share_of_its_oxygens_on_Si": 0.22, "share_of_its_oxygens_on_Hf": 0.82}}, "Si_O_Si_bridges": 45, "oxygens_on_one_Si": 6, "O_O_bonds": 0}, "structure_from_the_learned_potentials": {"cell_angstrom": [10.5, 10.5, 29.0], "elements": "O O Si O O Si O O O O Si Si O Si O O Si Si Si O Si O O O Si Si O O O O Si Si O O O O Si O O O O O Si O Si Si O Si O O O O Si O O O O O O O O Si O Si Si Si O O Si O O O O O Hf O O O O O O Hf Hf Hf Hf O Hf Hf O O O O O O O Hf O Hf O O O O O O Hf O Hf Hf O O Hf O Hf O O O O O Hf Hf Hf O O Hf O O O Hf O O O Hf Hf O O Hf O O O O Hf Hf O O Pr O O O Pr Pr O O Pr O O O Pr Pr O Pr O Pr O O", "tags": "10011100110111100111001010010100011010000001010000110001011001111111010121122121211112211111222221211221122211222122111111112222111221221211222211111111111111111111", "positions_angstrom": [[9.734, 4.871, 11.507], [4.109, 6.675, 7.152], [1.584, 4.051, 7.676], [5.799, 7.131, 13.008], [7.338, 5.609, 10.726], [2.021, 3.333, 10.42], [2.352, 7.379, 5.399], [8.678, 5.124, 7.293], [2.968, 2.24, 9.727], [8.914, 3.371, 9.445], [1.629, 8.667, 6.12], [8.471, 5.876, 11.851], [9.171, 9.846, 11.847], [1.718, 8.867, 9.291], [6.499, 9.437, 12.026], [1.655, 8.47, 7.746], [7.398, 9.168, 8.209], [2.648, 7.986, 11.862], [7.696, 10.038, 11.131], [5.242, 1.893, 12.399], [3.836, 0.393, 5.977], [2.869, 3.189, 7.208], [2.832, 6.45, 12.415], [0.127, 3.354, 7.511], [3.815, 5.138, 12.16], [7.943, 5.652, 5.929], [7.91, 9.407, 5.109], [0.22, 8.808, 9.944], [6.96, 10.434, 7.288], [2.642, 7.912, 10.246], [5.672, 6.67, 7.572], [6.789, 10.482, 5.668], [5.194, 10.15, 5.427], [2.405, 10.313, 9.474], [5.758, 9.413, 14.467], [5.534, 3.272, 6.334], [10.187, 8.589, 11.465], [0.074, 8.82, 5.632], [6.182, 8.06, 8.268], [6.534, 6.389, 6.241], [7.602, 4.289, 5.056], [2.514, 9.981, 5.725], [3.943, 3.288, 5.978], [4.979, 0.767, 9.95], [9.007, 8.393, 5.834], [5.442, 8.673, 13.059], [3.984, 0.674, 7.583], [2.973, 6.073, 6.146], [8.116, 2.613, 6.959], [3.692, 1.853, 5.224], [0.598, 2.721, 10.886], [1.76, 4.429, 9.263], [9.042, 3.619, 7.807], [3.614, 4.779, 5.324], [7.008, 1.477, 5.023], [4.717, 5.44, 10.871], [8.846, 6.849, 5.282], [2.778, 3.911, 11.754], [7.944, 5.51, 13.338], [8.65, 8.45, 7.433], [5.913, 5.393, 8.54], [3.581, 0.869, 9.136], [8.887, 2.638, 12.277], [9.557, 3.301, 10.974], [5.799, 1.82, 10.9], [6.028, 4.906, 10.082], [9.194, 7.336, 11.719], [6.014, 3.279, 10.191], [7.038, 2.917, 5.793], [7.864, 9.433, 9.684], [1.665, 5.462, 6.898], [7.29, 1.097, 11.01], [0.428, 5.962, 23.97], [8.277, 2.427, 15.364], [9.506, 1.008, 16.414], [8.069, 7.704, 21.962], [5.348, 0.708, 22.157], [7.247, 7.257, 15.834], [8.113, 2.452, 23.916], [1.74, 3.042, 18.905], [0.423, 2.462, 23.976], [3.708, 2.209, 18.531], [2.223, 9.45, 17.356], [0.226, 4.208, 19.8], [1.443, 3.656, 16.799], [0.421, 9.465, 23.977], [6.821, 4.203, 23.543], [5.479, 8.479, 16.472], [5.022, 9.53, 20.39], [7.043, 3.63, 18.666], [0.398, 10.452, 17.456], [4.416, 6.086, 20.361], [8.069, 4.201, 21.958], [8.113, 9.449, 23.922], [5.348, 4.208, 22.153], [1.571, 7.714, 23.548], [0.098, 0.71, 22.159], [3.068, 6.108, 18.751], [2.818, 7.719, 21.961], [2.783, 0.454, 18.737], [6.755, 4.58, 16.075], [8.068, 0.7, 21.964], [5.348, 7.711, 22.155], [4.821, 2.474, 20.311], [6.246, 5.936, 14.646], [0.096, 7.713, 22.161], [4.233, 2.459, 22.442], [6.819, 7.704, 23.546], [4.66, 6.87, 15.519], [1.5, 5.83, 19.932], [1.569, 0.713, 23.551], [8.118, 5.948, 23.916], [9.484, 2.458, 22.445], [9.84, 2.488, 20.356], [5.672, 2.456, 23.97], [2.864, 9.464, 23.921], [1.433, 8.402, 15.83], [9.687, 7.475, 17.982], [0.131, 7.55, 19.7], [5.64, 7.79, 19.703], [6.765, 2.646, 16.81], [3.939, 9.693, 16.448], [4.438, 7.492, 18.114], [5.707, 4.386, 19.923], [2.819, 4.211, 21.957], [2.869, 5.963, 23.912], [2.866, 2.466, 23.919], [9.486, 5.957, 22.444], [10.367, 6.06, 14.957], [6.82, 6.123, 19.605], [1.906, 8.075, 18.786], [9.482, 9.46, 22.448], [6.818, 0.703, 23.548], [9.532, 5.866, 20.253], [5.675, 5.957, 23.967], [4.236, 5.96, 22.439], [10.164, 4.281, 17.881], [0.098, 4.208, 22.159], [9.94, 9.354, 20.317], [4.26, 4.354, 18.533], [1.574, 4.211, 23.546], [4.232, 9.46, 22.446], [5.671, 9.456, 23.974], [2.819, 0.717, 21.964], [2.305, 6.444, 14.959], [8.843, 10.249, 15.072], [8.089, 1.274, 17.752], [4.533, 4.724, 13.55], [7.195, 1.062, 13.794], [9.618, 8.085, 15.701], [0.318, 2.353, 15.766], [1.864, 4.118, 14.77], [3.67, 2.518, 14.298], [2.182, 5.529, 17.08], [1.104, 8.444, 12.339], [5.657, 2.041, 15.188], [9.848, 3.981, 14.165], [8.162, 5.68, 17.844], [3.118, 2.557, 16.61], [6.632, 0.595, 19.684], [6.588, 8.859, 18.235], [0.761, 0.723, 19.828], [5.451, 1.495, 17.887], [3.842, 8.871, 12.534]]}, "structure_after_r2SCAN": {"cell_angstrom": [10.5, 10.5, 29.0], "elements": "O O Si O O Si O O O O Si Si O Si O O Si Si Si O Si O O O Si Si O O O O Si Si O O O O Si O O O O O Si O Si Si O Si O O O O Si O O O O O O O O Si O Si Si Si O O Si O O O O O Hf O O O O O O Hf Hf Hf Hf O Hf Hf O O O O O O O Hf O Hf O O O O O O Hf O Hf Hf O O Hf O Hf O O O O O Hf Hf Hf O O Hf O O O Hf O O O Hf Hf O O Hf O O O O Hf Hf O O Pr O O O Pr Pr O O Pr O O O Pr Pr O Pr O Pr O O", "tags": "10011100110111100111001010010100011010000001010000110001011001111111010121122121211112211111222221211221122211222122111111112222111221221211222211111111111111111111", "positions_angstrom": [[9.732, 4.956, 11.482], [4.109, 6.675, 7.152], [1.584, 4.051, 7.676], [5.814, 7.265, 12.913], [7.363, 5.695, 10.666], [2.026, 3.371, 10.42], [2.352, 7.379, 5.399], [8.678, 5.124, 7.293], [2.952, 2.251, 9.738], [8.921, 3.404, 9.439], [1.629, 8.667, 6.12], [8.468, 5.971, 11.821], [9.221, 9.952, 11.786], [1.724, 8.891, 9.279], [6.535, 9.567, 11.991], [1.655, 8.47, 7.746], [7.398, 9.168, 8.209], [2.67, 8.059, 11.8], [7.737, 10.147, 11.102], [5.178, 1.961, 12.332], [3.836, 0.393, 5.977], [2.869, 3.189, 7.208], [2.842, 6.54, 12.393], [0.127, 3.354, 7.511], [3.816, 5.232, 12.129], [7.943, 5.652, 5.929], [7.91, 9.407, 5.109], [0.223, 8.857, 9.9], [6.96, 10.434, 7.288], [2.65, 7.91, 10.19], [5.672, 6.67, 7.572], [6.789, 10.482, 5.668], [5.194, 10.15, 5.427], [2.422, 10.329, 9.472], [5.703, 9.58, 14.374], [5.534, 3.272, 6.334], [10.202, 8.669, 11.429], [0.074, 8.82, 5.632], [6.182, 8.06, 8.268], [6.534, 6.389, 6.241], [7.602, 4.289, 5.056], [2.514, 9.981, 5.725], [3.943, 3.288, 5.978], [5.012, 0.823, 9.9], [9.007, 8.393, 5.834], [5.446, 8.801, 12.981], [3.984, 0.674, 7.583], [2.973, 6.073, 6.146], [8.116, 2.613, 6.959], [3.692, 1.853, 5.224], [0.598, 2.787, 10.891], [1.778, 4.453, 9.247], [9.042, 3.619, 7.807], [3.614, 4.779, 5.324], [7.008, 1.477, 5.023], [4.734, 5.53, 10.855], [8.846, 6.849, 5.282], [2.8, 3.986, 11.723], [7.883, 5.606, 13.278], [8.65, 8.45, 7.433], [5.913, 5.393, 8.54], [3.589, 0.893, 9.139], [8.868, 2.736, 12.273], [9.559, 3.377, 10.977], [5.8, 1.884, 10.866], [6.043, 4.966, 10.09], [9.192, 7.431, 11.677], [6.024, 3.346, 10.18], [7.038, 2.917, 5.793], [7.868, 9.501, 9.665], [1.665, 5.462, 6.898], [7.309, 1.2, 10.98], [0.194, 6.163, 23.799], [8.187, 2.598, 15.278], [9.379, 1.172, 16.325], [7.834, 7.904, 21.79], [5.114, 0.909, 21.985], [7.157, 7.425, 15.8], [7.879, 2.652, 23.745], [1.563, 3.216, 18.746], [0.189, 2.663, 23.804], [3.546, 2.389, 18.392], [2.1, 9.64, 17.241], [0.04, 4.389, 19.63], [1.314, 3.827, 16.665], [0.187, 9.666, 23.805], [6.587, 4.403, 23.372], [5.339, 8.672, 16.379], [4.763, 9.721, 20.232], [6.878, 3.812, 18.572], [0.264, 10.626, 17.371], [4.208, 6.294, 20.204], [7.834, 4.401, 21.787], [7.879, 9.649, 23.751], [5.114, 4.408, 21.982], [1.336, 7.914, 23.376], [-0.136, 0.911, 21.988], [2.892, 6.309, 18.605], [2.584, 7.92, 21.789], [2.633, 0.64, 18.609], [6.695, 4.747, 15.988], [7.834, 0.9, 21.792], [5.114, 7.912, 21.984], [4.644, 2.656, 20.16], [6.181, 6.115, 14.6], [-0.138, 7.913, 21.989], [3.998, 2.659, 22.271], [6.585, 7.904, 23.375], [4.553, 7.07, 15.355], [1.315, 6.004, 19.762], [1.334, 0.913, 23.379], [7.884, 6.148, 23.745], [9.25, 2.658, 22.274], [9.664, 2.675, 20.186], [5.438, 2.657, 23.799], [2.63, 9.665, 23.75], [1.327, 8.61, 15.698], [9.544, 7.654, 17.849], [-0.025, 7.739, 19.565], [5.45, 7.993, 19.587], [6.67, 2.812, 16.736], [3.824, 9.896, 16.335], [4.288, 7.676, 17.956], [5.516, 4.583, 19.784], [2.585, 4.412, 21.786], [2.635, 6.164, 23.74], [2.632, 2.667, 23.748], [9.252, 6.158, 22.273], [10.261, 6.293, 14.752], [6.606, 6.314, 19.48], [1.758, 8.244, 18.644], [9.248, 9.66, 22.277], [6.583, 0.904, 23.376], [9.34, 6.052, 20.07], [5.441, 6.157, 23.796], [4.002, 6.16, 22.268], [9.993, 4.475, 17.695], [-0.136, 4.408, 21.988], [9.78, 9.55, 20.151], [4.08, 4.541, 18.391], [1.339, 4.411, 23.374], [3.997, 9.661, 22.275], [5.437, 9.657, 23.803], [2.585, 0.918, 21.793], [2.138, 6.629, 14.836], [8.751, 10.403, 14.977], [7.95, 1.423, 17.658], [4.532, 4.825, 13.512], [7.104, 1.2, 13.749], [9.512, 8.259, 15.635], [0.215, 2.493, 15.666], [1.713, 4.275, 14.609], [3.6, 2.706, 14.213], [2.049, 5.704, 16.917], [1.137, 8.534, 12.274], [5.578, 2.196, 15.112], [9.744, 4.123, 14.134], [8.0, 5.874, 17.761], [2.992, 2.737, 16.467], [6.409, 0.777, 19.563], [6.414, 9.093, 18.162], [0.611, 0.914, 19.715], [5.293, 1.698, 17.753], [3.862, 8.976, 12.408]]}, "notes_on_the_results": {"known_limit": "Where our DFT code holds a lanthanide's 4f shell in the core, it uses pslibrary's PAW files with an added f projector. That projector was set by agreement with VASP, so a repeat in VASP isn't wholly independent. "}, "run_times": ["melt and quench of 2 cells with the learned potential PET-MAD, 64 runs (164 atoms): 1,977 to 4,476 s each on 4 vCPUs (AMD EPYC, Intel Xeon).", "r²SCAN relaxation in our DFT code, 128 runs (164 atoms): 141 to 1,120 s each on 16 vCPUs (AMD EPYC, Intel Xeon).", "HSE06 single point in our DFT code, 4 runs (164 atoms): 504 to 854 s each on 16 vCPUs (AMD EPYC, Intel Xeon)."]}